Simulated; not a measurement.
{"title": "AsH₂C(CH₃)₃(g) → AsHC(CH₃)₃* + H*, at two bonded surface atoms (bare Ga and bare As) on GaAs(110)", "sort": "dissociative adsorption", "process": "epitaxy on GaAs from the vapour, or its doping, pretreatment or contamination", "equation": "AsH₂C(CH₃)₃(g) → AsHC(CH₃)₃* + H*", "surface": "GaAs(110): unreconstructed, and the face of cleavage rather than the usual one of growth. It is clean. The site is two bonded surface atoms (Ga and As), which are bare. In the equation, * marks a group on the surface.", "molecules": ["tert-butylarsine"], "series": [{"series": "dissociative adsorption, as the reaction changes (crystal: GaAs; face: (110); cover of the other sites: none; at two bonded surface atoms (bare Ga and bare As))", "what_changes": "the reaction", "here": "AsH₂C(CH₃)₃(g) → AsHC(CH₃)₃* + H*"}, {"series": "dissociative adsorption, as the face changes (reaction: AsH₂C(CH₃)₃(g) → AsHC(CH₃)₃* + H*; crystal: GaAs; cover of the other sites: none)", "what_changes": "the face", "here": "(110), at two bonded surface atoms (bare Ga and bare As)"}, {"series": "dissociative adsorption, as the crystal changes (reaction: AsH₂C(CH₃)₃(g) → AsHC(CH₃)₃* + H*; face: (110); cover of the other sites: none; site: two bonded surface atoms)", "what_changes": "the crystal", "here": "GaAs, at two bonded surface atoms (bare Ga and bare As)"}, {"series": "dissociative adsorption, as the site changes (reaction: AsH₂C(CH₃)₃(g) → AsHC(CH₃)₃* + H*; crystal: GaAs; face: (110); cover of the other sites: none)", "what_changes": "the site", "here": "at two bonded surface atoms (bare Ga and bare As)"}], "method": {"slab": "The slab has 5 atomic layers, and was built at the bulk's r²SCAN+rVV10 lattice constants. Its lowest layer is held, as is the underside's ending of H. The top's reconstruction and cover were chosen, and weren't tested against others. For this record DFT relaxed all but the 24 held atoms of the slab's 72 (Ga₃₀As₃₀H₁₂), in a periodic cell of 11.98 by 11.30 Å at 90° (1.35 nm²) that is 27.5 Å high.", "dft": "Plane-wave PAW DFT in our DFT code, with a cutoff of 510 eV (around which the plane waves fade out), a 2×2 mesh of k-points shifted from Γ by 0.5 and 0.5 of a step, Gaussian smearing of 0.02 eV and a dipole correction. Each gas is one molecule in a box, at the same cutoff. Structures were converged on r²SCAN+rVV10's own forces, to 0.03 eV/Å unless a doubt says otherwise, by our optimiser, in which a learned potential only chooses the next point. Each energy is then a single point with a search for lower electronic states, magnetic ones included. The values in HSE06-D3(BJ), rev-vdW-DF2, RPBE and ωB97M-V are such single points on r²SCAN+rVV10's structures, and not those methods' own minima or saddles. RPBE has no dispersion term, so can put a state that dispersion binds, as it does a large adsorbed molecule, far too high.", "search": "Paths were searched with the potential PET-MAD (PET-MAD-S 1.6, learned from r²SCAN without spin), with D3(BJ) added. From 2 choices of reacting atoms it relaxed 112 poses with the bonds half made, tried to climb from 16 of them to saddles, and drove the bonds from 10 other starts, and found 25 paths, repeats included. The choices were of these sorts: AsHC(CH₃)₃ goes to the Ga atom and H to the As atom; AsHC(CH₃)₃ goes to the As atom and H to the Ga atom. 3 of the lowest paths were then tried in DFT. The record gives one that runs downhill from the gas if there is one, and otherwise the lowest, preferring those without side reactions. Each saddle has a negative curvature in DFT, and was followed down on both sides. A lower path, or another reaction altogether, may exist. Any barrier between the gas and the path's start wasn't searched for in DFT.", "zero_point_terms": "They are harmonic, from the vibrations of 10 atoms at and around the reacting bonds, with all the others held. Each is for r²SCAN+rVV10's own states, and needn't suit a method whose value is between others. None is given for a value whose free molecule isn't wholly among those atoms.", "warnings": "The optimiser's points go through the program's interface for dynamics, which can warn of a trajectory's energy whenever the search jumps to an unrelated structure. A real change of electronic state at a given structure shows against its single point, and is then listed as a doubt."}, "known_errors": ["This sort of step missed our check against measurements. Against 3 measured activation energies of hydrides' and HCl's sticking on Si(001) and Ge(001), with zero-point terms added and the lowest of our mechanisms for each, r²SCAN+rVV10 was off by 0.33 eV on average (98% of their mean size), and too low in each. On the same structures the error was 0.26 eV (77%) in HSE06-D3(BJ), 0.21 eV (62%) in rev-vdW-DF2, 0.19 eV (57%) in RPBE. An apparent activation energy of sticking is only a rough measure of the saddle's energy from the gas.", "In 94 random steps of this kind, a second search with two to four times the tries found a path more than 0.1 eV lower, or one with no barrier, in 6, where barriers averaged 1.0 eV. Six slower ones hadn't ended, and neither search can find a mechanism that wasn't among its routes.", "On our structures, mostly of non-metals, VASP's single points repeated 133 of r²SCAN+rVV10's barriers to 0.008 eV on average (1% of their mean size), and 159 reaction energies to 0.012 eV (1%). A finer k-mesh moved such values by under 0.01 eV on average (under 1%), and by 0.17 eV at most.", "Energies are electronic ones, extrapolated to no smearing, with no zero-point, thermal or entropy terms and no spin–orbit coupling. They hold for this slab and coverage, and the slab's size wasn't varied for this case."], "reacting_bonds": {"site_and_mechanism": "AsHC(CH₃)₃ goes to the Ga atom and H to the As atom", "bonds_to_form": ["As73–Ga5", "H87–As2"], "bonds_to_break": ["As73–H87"]}, "outcome": "One saddle was found on the path.", "values": [{"quantity": "barrier", "definition": "The energy of the saddle less that of the adsorbed complex. The path itself starts 0.10 eV above the latter, and no barrier between those two was calculated.", "eV": {"r²SCAN+rVV10": 1.21, "HSE06-D3(BJ)": 1.28, "rev-vdW-DF2": 1.16, "RPBE": 1.17, "ωB97M-V": 1.56}, "agreement": "The slab's 4 methods with dispersion span 0.40 eV, or 33% of r²SCAN+rVV10's value.", "zero_point_term_to_add_eV": {"r²SCAN+rVV10": -0.1}}, {"quantity": "saddle's energy from the gas", "definition": "The energy of the saddle less that of the reactants apart. It's negative where the saddle lies below the gas's level.", "eV": {"r²SCAN+rVV10": 0.19, "HSE06-D3(BJ)": 0.02, "rev-vdW-DF2": 0.35, "RPBE": 1.1, "ωB97M-V": 0.51}, "agreement": "The slab's 4 methods with dispersion agree on the sign, and span 0.49 eV, or 258% of r²SCAN+rVV10's value. RPBE, without dispersion, has the same sign as r²SCAN+rVV10."}, {"quantity": "reverse barrier", "definition": "The energy of the saddle less that of the path's end.", "eV": {"r²SCAN+rVV10": 1.0, "HSE06-D3(BJ)": 1.08, "rev-vdW-DF2": 1.01, "RPBE": 0.97, "ωB97M-V": 1.37}, "agreement": "The slab's 4 methods with dispersion span 0.37 eV, or 37% of r²SCAN+rVV10's value.", "zero_point_term_to_add_eV": {"r²SCAN+rVV10": -0.08}}, {"quantity": "adsorption energy", "definition": "The energy of the adsorbed complex less that of the reactants apart. It's negative where the gas binds, before it reacts. Only places near the reacting sites were searched.", "eV": {"r²SCAN+rVV10": -1.02, "HSE06-D3(BJ)": -1.26, "rev-vdW-DF2": -0.81, "RPBE": -0.07, "ωB97M-V": -1.05}, "agreement": "The slab's 4 methods with dispersion agree on the sign, and span 0.45 eV, or 44% of r²SCAN+rVV10's value. RPBE, without dispersion, has the same sign as r²SCAN+rVV10."}, {"quantity": "reaction energy", "definition": "The energy of the path's end less that of the reactants apart. It's negative where the step releases energy. The product is the minimum in which this path ends, and may not be the lowest.", "eV": {"r²SCAN+rVV10": -0.81, "HSE06-D3(BJ)": -1.06, "rev-vdW-DF2": -0.66, "RPBE": 0.13, "ωB97M-V": -0.85}, "agreement": "The slab's 4 methods with dispersion agree on the sign, and span 0.40 eV, or 49% of r²SCAN+rVV10's value. RPBE, without dispersion, has the opposite sign to r²SCAN+rVV10."}, {"quantity": "reaction energy to the lowest product found", "definition": "The same equation's energy, to the lowest product of a separate search over sites and conformers, which a learned potential proposed and DFT relaxed. No path to that product was calculated. This case's series take this value. Its route or site, before it relaxed: AsHC(CH₃)₃ goes to the As atom and H to the Ga atom. In it As2 is bonded to Ga4, As73, Ga14 and Ga5; Ga5 is bonded to H87, As3, As17 and As2; As73 is bonded to H88, C74 and As2; H87 is bonded to Ga5.", "eV": {"r²SCAN+rVV10": -1.0, "HSE06-D3(BJ)": -1.24, "rev-vdW-DF2": -0.84, "RPBE": 0.02, "ωB97M-V": -1.06}, "agreement": "The slab's 4 methods with dispersion agree on the sign, and span 0.40 eV, or 40% of r²SCAN+rVV10's value."}], "rate_constants": {"about": "log₁₀ of rates in s⁻¹ over one saddle at one site, by harmonic transition-state theory. Each takes its method's energies, and r²SCAN+rVV10's quantum vibrations of the atoms that the zero-point terms cover, with those under 50 cm⁻¹ raised to that. The spread is that of the methods with dispersion. It isn't the whole error, since tunnelling, other paths, anharmonic motion and the other atoms' entropy are left out. None is given where a barrier is too low for the theory, or from a molecule that the method binds by under 3kT. They haven't been checked against measurements, and aren't rates of growth or etching.", "tables": [{"of": "From the adsorbed complex over the saddle. The molecule can desorb instead, so this doesn't rank gases by how readily they react.", "rates": [{"celsius": 400, "log10_per_second": {"r²SCAN+rVV10": 4.5, "HSE06-D3(BJ)": 3.9, "rev-vdW-DF2": 4.8, "RPBE": null, "ωB97M-V": 1.8}, "spread_in_decades": 3.0}, {"celsius": 550, "log10_per_second": {"r²SCAN+rVV10": 6.0, "HSE06-D3(BJ)": 5.6, "rev-vdW-DF2": 6.3, "RPBE": null, "ωB97M-V": 3.8}, "spread_in_decades": 2.5}, {"celsius": 700, "log10_per_second": {"r²SCAN+rVV10": 7.1, "HSE06-D3(BJ)": 6.7, "rev-vdW-DF2": 7.3, "RPBE": null, "ωB97M-V": 5.3}, "spread_in_decades": 2.0}]}, {"of": "Backwards from the path's end over the saddle.", "rates": [{"celsius": 400, "log10_per_second": {"r²SCAN+rVV10": 5.8, "HSE06-D3(BJ)": 5.2, "rev-vdW-DF2": 5.7, "RPBE": 6.0, "ωB97M-V": 3.1}, "spread_in_decades": 2.7}, {"celsius": 550, "log10_per_second": {"r²SCAN+rVV10": 7.1, "HSE06-D3(BJ)": 6.6, "rev-vdW-DF2": 7.0, "RPBE": 7.3, "ωB97M-V": 4.9}, "spread_in_decades": 2.2}, {"celsius": 700, "log10_per_second": {"r²SCAN+rVV10": 8.0, "HSE06-D3(BJ)": 7.6, "rev-vdW-DF2": 8.0, "RPBE": 8.1, "ωB97M-V": 6.1}, "spread_in_decades": 1.9}]}]}, "states": {"about": "All of these are r²SCAN+rVV10's, unless a key names another method. An atom's number is its place in the cell, and a bonded neighbour is any atom within about 1.3 times the sum of the covalent radii, which at a saddle can be a mere contact. Energies count from the surface before the step, with any arriving gas far away. An imaginary wavenumber is from DFT's curvature along a direction that the optimiser's model gave, so its size is a lower limit. Stiff vibrations are the harmonic ones above 1300 cm⁻¹, of the atoms around the reacting bonds alone. A slab's gap and edges are those of the whole thin slab at its k-points, surface states and underside included, so they aren't the material's own. Those points omit Γ, so they can overstate even the slab's gap, and serve only to compare states. Where a molecule has no bound empty level, its LUMO is a state of its box. The dipole is the whole cell's, and is positive where its positive end is on top.", "in_order": [{"state": "the surface before the step", "is": "a minimum", "bonded_neighbours_Å": {"As2": "Ga5 2.42, Ga4 2.42, Ga14 2.47", "Ga5": "As17 2.41, As2 2.42, As3 2.42"}, "bader_charges_e": {"As2": -0.63, "Ga5": 0.68}, "gap_eV": {"r²SCAN+rVV10": 1.73, "HSE06-D3(BJ)": 2.11}, "band_edges_from_the_vacuum_eV": {"r²SCAN+rVV10": {"highest_filled": -5.48, "lowest_empty": -3.75}, "HSE06-D3(BJ)": {"highest_filled": -5.66, "lowest_empty": -3.54}}, "dipole_e_Å": -0.12}, {"state": "the arriving gas", "is": "a molecule of AsC₄H₁₁", "lengths_Å": {"As73–H87": 1.52}, "stiff_vibrations_per_cm": [2159, 2173], "bonded_neighbours_Å": {"As73": "H88 1.52, H87 1.52, C74 2.01", "H87": "As73 1.52"}, "bader_charges_e": {"As73": 0.73, "H87": -0.27}, "homo_lumo_gap_eV": {"r²SCAN+rVV10": 5.76, "HSE06-D3(BJ)": 5.99}}, {"state": "the adsorbed complex", "is": "a minimum off the path, the lowest that was found with the gas whole, which may lie at another site", "energy_eV": -1.02, "lengths_Å": {"As73–H87": 1.51, "As73–Ga5": 2.58, "As73–As2": 3.76}, "stiff_vibrations_per_cm": [2219, 2246], "bonded_neighbours_Å": {"As2": "Ga4 2.41, Ga14 2.45, Ga5 2.45", "Ga5": "As17 2.44, As2 2.45, As3 2.45, As73 2.58", "As73": "H88 1.50, H87 1.51, C74 1.99, Ga5 2.58", "H87": "As73 1.51"}, "bader_charges_e": {"As2": -0.67, "Ga5": 0.71, "As73": 0.71, "H87": -0.22, "sum over the atoms from the gas": 0.17}, "gap_eV": {"r²SCAN+rVV10": 1.75, "HSE06-D3(BJ)": 2.14}, "dipole_e_Å": 0.54}, {"state": "the path's start", "is": "a minimum", "energy_eV": -0.91, "lengths_Å": {"As73–Ga5": 2.61, "H87–As2": 3.25, "As73–H87": 1.51}}, {"state": "the saddle", "is": "a saddle", "energy_eV": 0.19, "lengths_Å": {"As73–Ga5": 2.46, "H87–As2": 1.76, "As73–H87": 1.89}, "angles_deg": {"H87–As73–Ga5": 76, "As73–H87–As2": 119}, "imaginary_wavenumber_per_cm": 666, "stiff_vibrations_per_cm": [2182], "bonded_neighbours_Å": {"As2": "H87 1.76, Ga4 2.41, Ga14 2.46, Ga5 2.50", "Ga5": "As17 2.42, As3 2.45, As73 2.46, As2 2.50", "As73": "H88 1.51, H87 1.89, C74 2.03, Ga5 2.46", "H87": "As2 1.76, As73 1.89"}, "bader_charges_e": {"As2": -0.6, "Ga5": 0.7, "As73": 0.3, "H87": -0.02, "sum over the atoms from the gas": -0.07}, "gap_eV": {"r²SCAN+rVV10": 1.78, "HSE06-D3(BJ)": 2.17}, "dipole_e_Å": 0.26}, {"state": "the path's end", "is": "a minimum", "energy_eV": -0.81, "lengths_Å": {"As73–Ga5": 2.45, "H87–As2": 1.51, "As73–H87": 4.15}, "stiff_vibrations_per_cm": [2157, 2179], "bonded_neighbours_Å": {"As2": "H87 1.51, Ga4 2.43, Ga14 2.46, Ga5 2.57", "Ga5": "As73 2.45, As3 2.46, As17 2.49, As2 2.57", "As73": "H88 1.52, C74 2.03, Ga5 2.45", "H87": "As2 1.51"}, "bader_charges_e": {"As2": -0.29, "Ga5": 0.69, "As73": 0.27, "H87": -0.21, "sum over the atoms from the gas": -0.4}, "gap_eV": {"r²SCAN+rVV10": 1.76, "HSE06-D3(BJ)": 2.16}, "dipole_e_Å": 0.04}]}, "structures": {"about": "Positions in Å of the reacting groups and the atoms that hold them, with the vacuum along +z. The slab is periodic in its plane, so two bonded atoms may be printed a cell apart. The minima and saddles are r²SCAN+rVV10's.", "the path's start": "As2 3.98 1.12 15.46; As3 7.99 1.14 15.49; Ga4 1.99 2.32 14.82; Ga5 5.99 2.49 15.05; Ga14 3.99 -0.05 13.31; As17 5.99 4.15 13.28; As73 5.68 3.50 17.44; C74 6.81 4.41 18.83; C75 8.27 4.18 18.45; H76 8.92 4.64 19.19; H77 8.51 3.11 18.41; H78 8.50 4.62 17.48; C79 6.46 5.90 18.83; H80 7.12 6.42 19.53; H81 6.61 6.35 17.84; H82 5.43 6.07 19.14; C83 6.49 3.79 20.18; H84 7.08 4.30 20.95; H85 5.44 3.90 20.44; H86 6.75 2.73 20.21; H87 5.44 2.20 18.15; H88 4.33 4.11 17.71", "the saddle": "As2 4.01 1.28 15.24; As3 7.97 1.15 15.48; Ga4 1.92 2.38 14.80; Ga5 6.08 2.67 15.16; Ga14 3.99 -0.17 13.26; As17 6.01 4.18 13.27; As73 5.33 3.07 17.47; C74 6.44 4.02 18.88; C75 7.90 3.78 18.52; H76 8.54 4.22 19.29; H77 8.14 2.72 18.46; H78 8.15 4.25 17.57; C79 6.09 5.50 18.84; H80 6.71 6.03 19.57; H81 6.28 5.93 17.86; H82 5.04 5.67 19.10; C83 6.10 3.40 20.23; H84 6.69 3.91 21.01; H85 5.04 3.52 20.48; H86 6.34 2.34 20.26; H87 4.37 1.52 16.94; H88 4.18 4.04 17.29", "the path's end": "As2 4.05 1.43 15.12; As3 8.00 1.09 15.49; Ga4 1.85 2.41 14.81; Ga5 6.22 2.78 15.45; Ga14 4.00 -0.11 13.20; As17 6.00 4.10 13.35; As73 5.65 3.97 17.51; C74 7.16 3.53 18.79; C75 8.54 3.80 18.20; H76 9.32 3.57 18.95; H77 8.74 3.16 17.33; H78 8.66 4.84 17.90; C79 6.94 4.44 19.99; H80 7.69 4.22 20.76; H81 7.04 5.49 19.72; H82 5.95 4.29 20.44; C83 7.02 2.07 19.20; H84 7.75 1.83 19.97; H85 6.02 1.87 19.62; H86 7.18 1.39 18.36; H87 3.83 0.46 16.27; H88 6.27 5.27 17.03"}, "run_times": ["relaxations with the learned potential PET-MAD and D3(BJ) (72 atoms): 32 s on 8 vCPUs (AMD EPYC).", "search for the step's paths with the learned potential PET-MAD and D3(BJ) (88 atoms): 833 s on 16 vCPUs (AMD EPYC).", "r²SCAN+rVV10 relaxation in our DFT code, with the learned potential PET-MAD choosing the steps, 7 runs (72 to 88 atoms): 72 to 232 s each on 16 vCPUs (AMD EPYC, Intel Xeon).", "r²SCAN+rVV10 single point in our DFT code, with a search for lower electronic states, 10 runs (72 to 88 atoms): 125 to 493 s each on 16 vCPUs (AMD EPYC, Intel Xeon).", "r²SCAN+rVV10 relaxation of a molecule in our DFT code, with the learned potential PET-MAD choosing the steps (16 atoms): 36 s on 8 vCPUs (AMD EPYC).", "r²SCAN+rVV10 single point of a molecule in our DFT code, with a search for lower electronic states (16 atoms): 24 s on 8 vCPUs (AMD EPYC).", "r²SCAN+rVV10 search for saddles and their ends in our DFT code, with the learned potential PET-MAD choosing the steps (88 atoms): 1,624 s on 16 vCPUs (AMD EPYC).", "search for the lowest product with the learned potential PET-MAD and D3(BJ) (88 atoms): 242 s on 16 vCPUs (Intel Xeon).", "rev-vdW-DF2 single point in our DFT code, with a search for lower electronic states, 2 runs (72 to 88 atoms): 87 to 117 s each on 16 vCPUs (AMD EPYC).", "RPBE single point in our DFT code, with a search for lower electronic states, 2 runs (72 to 88 atoms): 82 to 109 s each on 16 vCPUs (AMD EPYC).", "HSE06-D3(BJ) single point in our DFT code, with a search for lower electronic states (88 atoms): 32 s on one H100.", "ωB97M-V single point in our DFT code, with a search for lower electronic states (88 atoms): 80 s on one H100.", "rev-vdW-DF2 single point of a molecule in our DFT code, with a search for lower electronic states (16 atoms): 18 s on 8 vCPUs (AMD EPYC).", "RPBE single point of a molecule in our DFT code, with a search for lower electronic states (16 atoms): 15 s on 8 vCPUs (AMD EPYC).", "HSE06-D3(BJ) single point of a molecule in our DFT code, with a search for lower electronic states (16 atoms): 27 s on 8 vCPUs (AMD EPYC).", "ωB97M-V single point of a molecule in our DFT code, with a search for lower electronic states (16 atoms): 60 s on 8 vCPUs (AMD EPYC).", "HSE06-D3(BJ) single point in our DFT code, with a search for lower electronic states (72 atoms): 21 s on one H200.", "ωB97M-V single point in our DFT code, with a search for lower electronic states (72 atoms): 57 s on one H200.", "rev-vdW-DF2 single points on 3 structures in our DFT code, with a search for lower electronic states (88 atoms): 381 s on 16 vCPUs (AMD EPYC).", "RPBE single points on 3 structures in our DFT code, with a search for lower electronic states (88 atoms): 733 s on 16 vCPUs (Intel Xeon).", "HSE06-D3(BJ) single points on 3 structures in our DFT code, with a search for lower electronic states (88 atoms): 72 s on one H100.", "ωB97M-V single points on 3 structures in our DFT code, with a search for lower electronic states (88 atoms): 200 s on one H100.", "r²SCAN+rVV10 force constants by finite differences in our DFT code, 4 runs (72 to 88 atoms): 669 to 3,496 s each on 16 vCPUs (AMD EPYC, Intel Xeon).", "r²SCAN+rVV10 force constants by finite differences in our DFT code (16 atoms): 74 s on 8 vCPUs (AMD EPYC)."]}